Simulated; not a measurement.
{"formula": "RbFeF4", "space_group": "Pbcm", "property": "relaxed structure and formation energy", "method": {"name": "r²SCAN+U (U = 2.5 eV on Fe)", "program": "dft", "known_error": "On oxides and halides with a U in our tests, it missed measured formation enthalpies by 0.03 eV per atom and volumes by 1% on average. Its competing phases and elements may have used any of our builds. Put on one zero, their energies agreed within 0.13 meV per atom in nine of ten, but about one magnetic run in fifty ended in another state."}, "notes": ["A learned potential took the relaxation's first steps, and DFT finished it. No distortion of lower symmetry was looked for, except any that an order of spins or orbitals brings, so the crystal may be unstable against one.", "The hull is built from a list of measured and predicted phases of these elements, in the same method. Most of those were relaxed by a learned potential and then loosely by DFT, which in a few left the potential's cell as it was.", "The energies of the metals with a U, and of O₂, F₂ and Cl₂, each have a shift that is fitted to measured formation enthalpies.", "In our tests on fluorides of Cr and Co, the method favoured the metal's higher valence by about 0.2 eV per metal atom, which bears on the energy above the hull.", "A label such as F1 counts that element's sites, in the structure's order.", "The formation energy is relative to bcc Rb, Fe's fitted energy and F₂'s fitted energy.", "Its gap is called direct or indirect in the zone of the magnetic cell, which is twice as large as the crystal's primitive cell and folds its bands.", "In our tests on five chlorides and bromides, the gap in r²SCAN with a U was up to 1.5 eV too narrow. We have tested no fluoride, whose gap may be several eV too narrow.", "r²SCAN+U can choose the wrong magnetic order, or give one to a crystal that really has none."], "caution": "Some of these results are doubtful; see the notes after them.", "values": {"formation_energy_eV_per_atom": -2.836, "energy_above_hull_meV_per_atom": 0, "band_gap_eV": 3.57, "gap_is_direct": true, "least_direct_gap_eV": 3.57, "density_g_per_cm3": 3.93, "volume_Å3_per_atom": 15.3, "magnetic_order": "antiferromagnetic", "kind_of_order_is_decided_in_this_method": true, "net_moment_μB_per_formula_unit": 0.0, "dimensions_of_bonding": 3, "is_polar": false, "nearest_neighbours_Å": {"Fe–F": 1.87, "Rb–F": 2.79}, "neighbours": {"Rb": "10 F at 2.79 to 3.51 Å [3 more F at 3.74 to 3.75 Å]", "Fe": "6 F (2 at 1.87, 2 at 1.98 and 2 at 1.99 Å) [FeF₆ octahedron]", "F1": "2 Fe at 1.99 Å (148° apart) and 2 Rb at 3.16 Å", "F2": "2 Fe at 1.98 Å (154° apart) and 2 Rb at 3.12 and 3.51 Å", "F3": "1 Fe at 1.87 Å and 3 Rb (1 at 2.79, 1 at 2.83 and 1 at 2.91 Å)"}, "shortest_distances_of_other_pairs_Å": {"Fe–Fe": 3.83, "Rb–Rb": 3.84, "Rb–Fe": 3.91}, "lowest_mixture_of_other_formulas": [{"formula": "Rb2FeF5", "space_group": "Pnma", "share_of_atoms": 0.667, "formation_energy_eV_per_atom": -2.917, "structure_is_from": "the Materials Project"}, {"formula": "FeF3", "space_group": "R-3c", "share_of_atoms": 0.333, "formation_energy_eV_per_atom": -2.638, "structure_is_from": "the Materials Project"}], "energy_above_that_mixture_meV_per_atom": -12}, "measured": ["Measured at an unlisted temperature: a = 6.279 Å, b = 7.632 Å and c = 7.665 Å (Moron et al., Journal of Physics Condensed Matter, 1990; COD 1000439). The relaxed volume is the same. In the measured cell, the relaxed fractional coordinates put every atom within 0.11 Å of its measured place.", "The measured magnetic order is antiferromagnetic (quoted by Eibschütz et al., Solid State Communications, 1972).", "A real order can be non-collinear, or repeat over a longer distance than any of the few arrangements that are calculated.", "Measured: volume 15.30 Å³/atom (diffraction).", "Measured: volume 15.10 Å³/atom (diffraction)."], "structure": {"cell": {"a": 6.206, "b": 7.67, "c": 7.715}, "sites": [["Rb", "4d", 0.4864, 0.2053, 0.25], ["Fe", "4a", 0, 0, 0], ["F", "4c", 0.0875, 0.25, 0], ["F", "4d", 0.069, 0.514, 0.25], ["F", "8e", 0.2873, 0.5568, 0.5463]], "relaxed_in": "r²SCAN+U (U = 2.5 eV on Fe)", "before_relaxation": {"source": "a measured one from the Crystallography Open Database", "space_group": "Pbcm", "cell": {"a": 6.279, "b": 7.632, "c": 7.665}, "sites": [["Rb", "4d", 0.4864, 0.2176, 0.25], ["Fe", "4a", 0, 0, 0], ["F", "4c", 0.0711, 0.25, 0], ["F", "4d", 0.063, 0.5093, 0.25], ["F", "8e", 0.2889, 0.5497, 0.541]]}}, "notes_on_the_results": {"notes": ["Through its 6 F, Fe shares corners with 4 Fe (Fe–F–Fe 148 to 154°). That count leaves out Rb.", "Another structure of this formula, one built by analogy with a form of CsFeF₄, in space group P4/nmm, lies 4 meV per atom above the crystal, which counts as a tie, and has nearly the same volume.", "The relaxed crystal is itself among the listed phases, one from the Materials Project, and the Materials Project or the COD lists a sample in its space group.", "Occupations of the d shells' natural orbitals, out of 1 for each spin, with U = 2.5 eV on Fe: Fe, majority 0.99 × 5 and minority 0.23, 0.17, 0.09 × 2, 0.06."]}, "run_times": {"relaxation_and_ground_state": ["r²SCAN+U single point, 7 runs (24 atoms): from 14 s (36 k-points, light settings) to 23 s (36 k-points, spin-polarised) on 4 vCPUs (AMD EPYC), summing to 2.4 min.", "r²SCAN+U single point, 19 runs (spin-polarised): from 8 s (48 atoms, 18 k-points, light settings) to 24 s (48 atoms, 75 k-points) on 16 vCPUs (AMD EPYC), summing to 4.5 min.", "r²SCAN+U relaxation, 2 runs (spin-polarised, 6 steps): 16 s (24 atoms, 36 k-points) and 28 s (48 atoms, 18 k-points) on 16 vCPUs (AMD EPYC).", "r²SCAN+U single point with band energies, 2 runs (48 atoms, 75 k-points, spin-polarised): 33 s (bands at 8 k-points) and 60 s (bands at 37 k-points) on 16 vCPUs (AMD EPYC).", "Together these used 2.0 vCPU-hours."]}}